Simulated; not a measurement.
{"title": "On bare monoclinic HfO₂(-111), SiF₄ converts the oxide: one Hf atom leaves with F ligands, and the rest of the reagent stays", "sort": "conversion", "process": "A model of a step in thermal atomic layer etching. Materials and reagents are varied systematically, so this pair needn't be a known or workable etch.", "surface": "bare monoclinic HfO₂(-111). The reacting atom is one of the top Hf atoms, chosen for its low coordination. It starts with 6 O as neighbours.", "notation": "Each energy is that of its equation's right side less the left, so it's negative where energy is released. What isn't in square brackets is a gas.", "series": [{"series": "On oxides, SiF₄ converts the oxide: a metal atom leaves with F ligands, and the rest of the reagent stays", "what_changes": "the surface", "here": "bare monoclinic HfO₂(-111)"}, {"series": "On bare monoclinic HfO₂(-111), a reagent converts the oxide: one Hf atom leaves with F ligands, and the rest of the reagent stays", "what_changes": "the reagent", "here": "SiF₄"}], "method": {"slab": "The slab was cut from the bulk crystal, with 3 trilayers, of which the lowest is held. Its back is bare and relaxed. For this record DFT relaxed all but the 36 held atoms of the slab's 108 (Hf₃₆O₇₂), in a periodic cell of 11.87 by 12.09 Å at 114° (1.31 nm²) that is 27.5 Å high.", "dft": "Plane-wave PAW DFT in our DFT code, with a cutoff of 570 eV (around which the plane waves fade out), the Γ point alone, Gaussian smearing of 0.02 eV and a dipole correction. Each gas is one molecule in a box, at the same cutoff. Structures were converged on r²SCAN+rVV10's own forces, to 0.03 eV/Å unless a doubt says otherwise, by our optimiser, in which a learned potential only chooses the next point. Each energy is then a single point with a search for lower electronic states, magnetic ones included. The values in HSE06-D3(BJ), rev-vdW-DF2, RPBE and ωB97M-V are such single points on r²SCAN+rVV10's structures, and not those methods' own minima or saddles. RPBE has no dispersion term, so can put a state that dispersion binds, as it does a large adsorbed molecule, far too high.", "search": "Each changed surface was searched with the potential PET-MAD-S 1.6, learned from r²SCAN without spin, with D3(BJ) added, in 432 relaxations from random starts, short hot dynamics, ligands placed anew and hops of anions. Only forms in which every ligand is whole and bonded to some metal atom or the new centre, and no other metal atom has moved by over 1.6 Å, were counted. Those counts include a deeper search, from new starts and with more moves of anions, for the surface with 1 Si in place of its Hf atom. Molecules' shapes and spins were searched with the learned potential OrbMol-v2. DFT relaxed the lowest one or few of each, and its own lowest is given. A lower form may exist."}, "known_errors": ["This sort of step hasn't been checked against measurements on surfaces.", "A search with twice the effort and another seed led DFT to a form of one of the changed surfaces over 0.1 eV lower in 11 of 46 repeated cases (by up to 1.33 eV). Those repeats were made without any deeper search. On halides, slabs with 1.5 to 2.1 times the atoms changed 12 cases' energies by 0.076 eV on average (2.1% of their mean size), and by at most 0.22. VASP, on the same structures and where it found the same total moments, changed 26 cases' energies by 0.035 eV on average (1.3% of their mean size), and by at most 0.18. A finer k-mesh changed 24 cases' energies by 0.007 eV on average (0.2% of their mean size), and by at most 0.08.", "With two or more ligands on the atom, one search alone can miss a far lower form. ", "Molecules and crystals passed our check of the changes between like cases, against measured or tabulated enthalpies, which include the vibrations that these energies lack. r²SCAN+rVV10's mean errors, with their shares of the enthalpies' mean size, were 0.17 eV (5%) for 19 sublimations of halides, 0.10 eV (9%) for 13 gaseous dimers and adducts, 0.31 eV (33%) for 9 gas reactions that each exchange two to four F for Cl (half of it from InF₃ alone) and 0.33 eV (35%) for 4 reactions that form gaseous acetylacetonates. In the first two groups its values mostly lie above the enthalpies. On r²SCAN+rVV10's structures the four shares were 4, 8, 50 and 52% in HSE06-D3(BJ); 11, 10, 39 and 46% in rev-vdW-DF2; 43, 42, 41 and 53% in RPBE; 4, 5, 35 and 24% in ωB97M-V.", "Energies are electronic ones, extrapolated to no smearing, with no zero-point, thermal or entropy terms and no spin–orbit coupling. They hold for this slab and coverage, and the slab's size wasn't varied for this case.", "These are differences between minima. No barrier was calculated, nor any decomposition of the ligands, and each gas is the one written molecule, though some would condense or form larger ones.", "A conversion counts from the free reagent and the bare surface, so it includes the binding of all that stays. The merely adsorbed reagent may lie far lower, so a negative value doesn't show that the oxide is etched."], "values": [{"quantity": "energy of the conversion", "definition": "[the starting surface] + SiF₄ → [the surface with 1 Si in place of its Hf atom] + HfF₄", "eV": {"r²SCAN+rVV10": 2.63, "HSE06-D3(BJ)": 2.58, "rev-vdW-DF2": 2.17, "RPBE": 1.51, "ωB97M-V": 2.63}, "agreement": "The 4 methods with dispersion agree on the sign, and span 0.46 eV, or 17% of r²SCAN+rVV10's value. RPBE, without dispersion, has the same sign as r²SCAN+rVV10."}], "states": {"about": "All of these are r²SCAN+rVV10's, unless a key names another method. An atom's number is its place in the cell, and a bonded neighbour is any atom within about 1.3 times the sum of the covalent radii. A slab's gap and edges are those of the whole thin slab at its k-points, surface states and underside included, so they aren't the material's own. Where a molecule has no bound empty level, its LUMO is a state of its box. The dipole is the whole cell's, and is positive where its positive end is on top. Numbers differ from state to state. Positions are those of the reacting atom, its ligands and their bonded neighbours, or of the atoms around a vacancy, with the vacuum along +z.", "each": [{"state": "the starting surface", "formula": "Hf₃₆O₇₂", "bonded_neighbours_Å": {"Hf99": "O106 1.97, O75 1.99, O96 2.11, O78 2.24, O102 2.26, O105 2.26"}, "bonds_that_tie_it_to_the_surface_Å": {"Hf99": [1.97, 1.99, 2.11, 2.24, 2.26, 2.26]}, "bader_charges_e": {"Hf99": 2.69}, "gap_eV": {"r²SCAN+rVV10": 4.56, "HSE06-D3(BJ)": 5.67}, "band_edges_from_the_vacuum_eV": {"r²SCAN+rVV10": {"highest_filled": -6.86, "lowest_empty": -2.3}, "HSE06-D3(BJ)": {"highest_filled": -7.54, "lowest_empty": -1.87}}, "dipole_e_Å": 0.0, "positions_Å": "O75 -0.26 2.71 12.28; O78 -3.05 3.57 12.62; O96 0.09 5.15 13.83; Hf99 -1.19 3.47 13.87; O102 -2.40 1.60 14.22; O105 -2.34 5.36 14.33; O106 0.33 2.60 14.77"}, {"state": "SiF₄", "formula": "SiF₄", "bonded_neighbours_Å": {"Si1": "F4 1.56, F5 1.56, F2 1.56, F3 1.56"}, "bader_charges_e": {"Si1": 3.4, "F5": -0.85}}, {"state": "the surface with 1 Si in place of its Hf atom", "formula": "Hf₃₅SiO₇₂", "other_starts_relaxed_by_dft_lie_higher_by_eV": [0.25, 0.27], "bonded_neighbours_Å": {"Si108": "O105 1.64, O75 1.66, O96 1.66, O78 1.69, Hf82 2.89"}, "bonds_that_tie_it_to_the_surface_Å": {"Si108": [1.64, 1.66, 1.66, 1.69]}, "bader_charges_e": {"Si108": 3.29}, "gap_eV": {"r²SCAN+rVV10": 4.39, "HSE06-D3(BJ)": 5.51}, "band_edges_from_the_vacuum_eV": {"r²SCAN+rVV10": {"highest_filled": -7.18, "lowest_empty": -2.79}, "HSE06-D3(BJ)": {"highest_filled": -7.89, "lowest_empty": -2.38}}, "dipole_e_Å": -0.3, "positions_Å": "O75 -0.17 2.82 12.15; O78 -2.52 3.52 13.09; Hf82 1.39 1.77 13.28; O96 -0.16 5.06 13.56; O105 0.02 2.69 14.52; Si108 -0.87 3.56 13.46"}, {"state": "HfF₄", "formula": "HfF₄", "bonded_neighbours_Å": {"Hf1": "F5 1.89, F2 1.89, F4 1.89, F3 1.89"}, "bader_charges_e": {"Hf1": 2.78, "F2": -0.69, "F3": -0.69, "F4": -0.69, "F5": -0.69}, "homo_lumo_gap_eV": {"r²SCAN+rVV10": 9.38, "HSE06-D3(BJ)": 10.48}, "positions_Å": "Hf1 7.72 7.95 7.55; F2 6.52 6.53 7.22; F3 7.17 9.48 6.59; F4 7.73 8.34 9.40; F5 9.46 7.45 7.01"}]}, "run_times": ["r²SCAN+rVV10 relaxation in our DFT code, with the learned potential PET-MAD choosing the steps, 4 runs (108 atoms): 40 to 71 s each on 16 vCPUs (AMD EPYC).", "r²SCAN+rVV10 single point in our DFT code, with a search for lower electronic states, 4 runs (108 atoms): 88 to 290 s each on 16 vCPUs (AMD EPYC, Intel Xeon).", "search for low forms with the learned potential PET-MAD and D3(BJ), 3 runs (108 to 111 atoms): 1,664 to 2,723 s each on 16 vCPUs (AMD EPYC, Intel Xeon).", "search for low forms with the learned potential PET-MAD and D3(BJ), 2 runs (108 to 111 atoms): 1,807 to 2,414 s each on 32 vCPUs (AMD EPYC).", "rev-vdW-DF2 single point in our DFT code, with a search for lower electronic states, 2 runs (108 atoms): 42 to 73 s each on 16 vCPUs (AMD EPYC).", "RPBE single point in our DFT code, with a search for lower electronic states, 2 runs (108 atoms): 43 to 66 s each on 16 vCPUs (AMD EPYC).", "HSE06-D3(BJ) single point in our DFT code, with a search for lower electronic states (108 atoms): 19 s on one H200.", "ωB97M-V single point in our DFT code, with a search for lower electronic states (108 atoms): 45 s on one H200.", "search for a molecule's low forms with the learned potential OrbMol-v2, 2 runs (5 atoms): 16 to 18 s each on 8 vCPUs (AMD EPYC, Intel Xeon).", "r²SCAN+rVV10 relaxation of a molecule in our DFT code, with the learned potential OrbMol-v2 choosing the steps, 2 runs (5 atoms): 15 to 21 s each on 16 vCPUs (AMD EPYC).", "r²SCAN+rVV10 single point of a molecule in our DFT code, with a search for lower electronic states, 2 runs (5 atoms): 31 to 57 s each on 8 vCPUs (AMD EPYC).", "rev-vdW-DF2 single point of a molecule in our DFT code, with a search for lower electronic states, 2 runs (5 atoms): 22 to 24 s each on 8 vCPUs (AMD EPYC).", "RPBE single point of a molecule in our DFT code, with a search for lower electronic states, 2 runs (5 atoms): 10 to 11 s each on 8 vCPUs (AMD EPYC).", "HSE06-D3(BJ) single point of a molecule in our DFT code, with a search for lower electronic states (5 atoms): 26 s on 8 vCPUs (AMD EPYC).", "ωB97M-V single point of a molecule in our DFT code, with a search for lower electronic states (5 atoms): 57 s on 8 vCPUs (AMD EPYC).", "HSE06-D3(BJ) single point in our DFT code, with a search for lower electronic states (108 atoms): 22 s on one H100.", "ωB97M-V single point in our DFT code, with a search for lower electronic states (108 atoms): 55 s on one H100.", "HSE06-D3(BJ) single point of a molecule in our DFT code, with a search for lower electronic states (5 atoms): 11 s on one H200.", "ωB97M-V single point of a molecule in our DFT code, with a search for lower electronic states (5 atoms): 17 s on one H100."]}